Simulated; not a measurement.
{"formula": "Li2O", "space_group": "Fm-3m", "property": "an insulator's band gap by Slater's half-occupation idea, a semilocal stand-in for GW", "method": {"name": "the DFT-1/2 method, starting from the crystal as relaxed in r²SCAN", "program": "VASP 6.6.1; Quantum ESPRESSO 7.5 for the free atoms' tabulated potentials", "run_in": "PBEsol-1/2", "in_general": "Ferreira, Marques and Teles's method (2008) adds to PBEsol the change in an atom's potential on losing half an electron, cut off to give the widest gap. It is self-consistent, without spin–orbit coupling. Against Tran and Blaha's measured gaps (2017), ours average 0.3 eV too wide for 32 semiconductors (at worst 1.0), and too narrow for five wide-gap oxides (0.5), seven wide-gap halides (1.0), and copper(I) oxide and halides (0.9). Quantum ESPRESSO's atomic code gives that change in the potential, and VASP the levels. Our own scripts trim the change, add it to the PAW data, choose the shells and radii, and find the band edges.", "caveats": ["Its base functional and its rule for d shells were kept here partly because the alternatives overshot measured gaps further, and this crystal may have been among those compared."]}, "values": {"band_gap_in_PBEsol-1/2_in_eV": 7.99, "excess_of_the_least_direct_gap_over_the_band_gap_in_PBEsol-1/2_in_eV": 0.33}, "structure": {"cell": {"a": 4.573}, "sites": [["Li", "8c", 0.25, 0.25, 0.25], ["O", "4a", 0, 0, 0]], "relaxed_in": "r²SCAN", "starting_structure": "a measured one from the Crystallography Open Database"}, "notes_on_the_results": {"notes": ["Band gap in PBEsol-1/2, by VASP, on the structure that r²SCAN gave: 7.99 eV, indirect, from Γ to X. The least direct gap is 8.32 eV, at Γ.", "In plain PBEsol, the valence top's projection on the atoms' orbitals is 99% O p. Half an electron was taken from O 2p.", "The radius was scanned on a coarser k-mesh, where plain PBEsol gives a gap of 4.88 eV. With O 2p's potential cut off at 1.24, 1.45 and 1.70 Å, the gap is 7.45, 7.92 and 7.91 eV, so 1.56 Å was taken, at the peak of a curve through those.", "With the correction, the projection is 99% O p at the valence top, and 65% Li p and 26% O s at the conduction bottom.", "Band gap in r²SCAN itself, by our DFT code in the ground state: 5.77 eV, indirect, from Γ to X."]}, "run_times": {"this_calculation": ["VASP, PBEsol-1/2 ground state and band-edge search, with the coarser runs that choose the correction (3 atoms, 7×7×7 k-mesh): 25 s on 16 vCPUs (AMD EPYC)."]}}